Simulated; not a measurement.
{"material": "amorphous SiO₂/largely crystalline HfO₂ with an oxide layer of 75% W and 25% Yb", "family": "dipole layers between amorphous silica and largely crystalline hafnia", "design": {"dopant": "W", "codopant": "Yb", "share": 25}, "added_cations_1e14_per_cm2": {"W": 5.44, "Yb": 1.81}, "method": "Learned potentials made this structure. NEP89 quenched the two films, and PET-MAD relaxed them, and then, with every mass set to 25 u, melted the middle of the stack at 5000 K, held it at 3200 K for 4.5 ps, cooled it to 1400 K in 9 ps and then to 100 K, and relaxed it. r²SCAN in VASP at 420 eV (PAW, Γ point, dipole correction) then relaxed it for up to 12 steps, towards 0.12 eV/Å. Atoms tagged 0 stayed where the potentials put them, and those tagged 2 moved as one body. A threshold shift is the vacuum step of a blank, which is the same stack with a layer of HfO₂, less this stack's. The learned potential is poor for open 4f shells, so it melted Lu in place of Yb, and only the DFT relaxation tells the two apart. There Yb is trivalent, with its 4f electrons held in the core, so their levels are left out of the gap. Our DFT code has no PAW file of Eu, Gd or Yb with 4f in the core, so VASP calculated these cells. The undoped ones are our DFT code's.", "check_against_measurements": "This method missed its check: for six elements, differences between mean shifts were 0.32 V off, where 0.25 was allowed and predicting no change gives 0.44. That supports a large change's direction, and not its size. The other quantities are unchecked. No measured shift was compared for W. No measured shift was compared for Yb.", "limits": "There is no silicon channel, gate metal or fixed charge, and the layer was put at the interface by hand. The potentials have no explicit long-range electrostatics. PET-MAD's energies favour large dipoles more than r²SCAN's do, so it probably exaggerates differences between layers. The slab's free faces can set its gap. The melt's height is fixed by an assumed volume for each oxide, which the added thickness mostly repeats.", "note": "This is one small glass. Its step scatters from glass to glass by 0.6 to 1.2 V, depending on the layer, so only the mean of many is a prediction. A state's shares are of its weight inside VASP's PAW spheres, and another division would give other shares.", "zero_of_the_shifts": "The blank only adds HfO₂ to HfO₂, which should shift nothing, yet its vacuum step lies 0.26 ± 0.05 V from that of the stack with no layer, for an unknown cause. So the zero of these shifts is unsure by about that much, and those from the blank were mostly more negative than the measured ones. This layer's mean shift is negative from the blank and positive from the stack with no layer, so the calculation doesn't show which way it moves a threshold.", "threshold_shift_of_all_cells_V": {"mean": -0.183, "standard_error": 0.09, "cells": 126, "mean_from_the_stack_with_no_layer": 0.083}, "r2SCAN": {"vacuum_step_hafnia_less_silica_eV": -2.861, "slab_gap_eV": 2.614, "highest_filled_state_shares": {"Si": 0.01, "O": 0.96, "Hf": 0.0, "W": 0.0, "Yb": 0.04}, "lowest_empty_state_shares": {"Si": 0.01, "O": 0.2, "Hf": 0.09, "W": 0.7, "Yb": 0.0}, "threshold_shift_V": 1.594, "largest_force_left_eV_per_angstrom": 0.248, "dopants": {"W": {"effective_coordination_number": 4.13, "oxygen_bond_angstrom": 1.82, "share_of_its_oxygens_on_Si": 0.19, "share_of_its_oxygens_on_Hf": 0.48}, "Yb": {"effective_coordination_number": 5.53, "oxygen_bond_angstrom": 2.206, "share_of_its_oxygens_on_Si": 0.15, "share_of_its_oxygens_on_Hf": 0.54}}, "Si_O_Si_bridges": 44, "oxygens_on_one_Si": 8, "O_O_bonds": 0}, "structure_from_the_learned_potentials": {"cell_angstrom": [10.5, 10.5, 30.0], "elements": "Si O Si O O O O O O Si O O Si O O O Si O O O Si O O O Si O O O O O Si O Si Si Si Si Si Si O O O O O Si Si O O O Si O O Si O Si Si O O Si O Si O O O O Si O O O O O Si O O O O Hf O O O O Hf O O Hf O Hf Hf O O O O O Hf O Hf O Hf O Hf Hf Hf O Hf O Hf O Hf O Hf O O Hf O O Hf O Hf O O O O O O Hf Hf Hf Hf O O O O Hf O O O O O O O O O Hf O O O O O W O O O Yb O O O O O O O O O W O W Yb O W O O W O O W", "tags": "11010110011110111000000011111010111100011100100100101001100110111001000112222112122212121111211211121212221122211211221112111221122222221111221211111111111111111111111111111", "positions_angstrom": [[8.376, 7.034, 15.326], [8.426, 1.938, 12.679], [9.562, 9.841, 6.299], [1.035, 6.276, 10.227], [8.583, 8.67, 5.691], [1.618, 1.643, 17.176], [10.103, 3.596, 11.455], [3.155, 3.699, 7.854], [9.185, 4.072, 5.594], [2.444, 5.88, 10.922], [2.528, 0.458, 9.681], [10.22, 9.967, 13.543], [7.685, 7.466, 9.417], [2.905, 9.26, 7.586], [3.675, 8.633, 9.944], [5.852, 2.9, 9.971], [2.503, 9.419, 9.147], [1.441, 1.63, 7.29], [7.373, 2.01, 5.774], [2.531, 6.176, 7.304], [7.741, 3.559, 6.225], [5.068, 5.57, 7.584], [2.299, 7.861, 5.363], [6.284, 1.317, 8.045], [2.698, 0.896, 11.251], [1.327, 3.044, 9.576], [9.3, 7.328, 9.368], [5.125, 4.715, 11.488], [8.981, 8.525, 15.316], [8.574, 0.166, 7.316], [6.655, 8.303, 12.054], [7.752, 3.458, 7.881], [3.64, 8.587, 11.574], [7.056, 2.457, 8.99], [5.093, 3.078, 11.391], [8.614, 2.956, 11.483], [7.122, 0.737, 6.789], [2.515, 6.272, 5.686], [0.587, 4.054, 7.309], [3.912, 1.989, 11.307], [5.648, 2.737, 12.928], [3.468, 5.622, 9.689], [2.121, 0.061, 5.386], [1.067, 1.28, 5.721], [6.607, 5.435, 11.295], [4.037, 5.784, 5.209], [10.129, 0.573, 5.386], [1.047, 8.798, 9.542], [3.575, 5.255, 8.138], [0.416, 9.106, 6.81], [5.1, 8.743, 12.195], [7.108, 8.424, 6.39], [7.647, 4.396, 17.706], [5.492, 5.781, 6.023], [1.964, 9.177, 6.26], [7.185, 8.535, 10.52], [2.865, 9.97, 12.039], [1.657, 3.068, 8.026], [7.347, 8.009, 7.949], [1.127, 3.248, 11.164], [6.972, 6.044, 9.812], [6.373, 9.893, 6.23], [2.96, 7.115, 11.871], [2.129, 4.455, 11.663], [0.144, 7.615, 10.194], [0.985, 2.749, 5.012], [1.237, 5.369, 5.138], [8.268, 2.201, 10.044], [6.233, 7.219, 5.757], [6.572, 4.59, 5.697], [0.334, 4.105, 5.709], [6.633, 6.686, 12.306], [2.789, 4.08, 18.59], [2.384, 8.185, 23.168], [0.621, 3.251, 24.983], [4.133, 7.071, 23.455], [5.878, 5.664, 22.969], [0.599, 1.189, 21.412], [1.039, 7.616, 14.183], [7.637, 0.444, 24.92], [7.338, 2.932, 19.371], [4.129, 3.255, 24.981], [0.627, 0.442, 24.926], [4.126, 1.82, 23.456], [10.104, 1.076, 19.041], [0.633, 7.068, 23.461], [9.341, 0.287, 20.888], [7.624, 3.254, 24.979], [7.763, 1.649, 21.06], [5.962, 9.244, 19.353], [7.594, 9.628, 21.165], [5.623, 4.187, 19.06], [9.375, 4.404, 24.556], [3.977, 1.832, 15.077], [5.856, 0.168, 20.812], [2.371, 0.408, 22.971], [9.484, 5.226, 20.828], [9.636, 8.96, 20.021], [5.861, 5.568, 20.808], [2.375, 4.403, 24.556], [2.369, 5.433, 20.921], [5.876, 2.936, 23.161], [0.616, 7.804, 19.208], [4.125, 5.695, 24.922], [0.623, 1.818, 23.454], [4.139, 8.503, 24.983], [0.883, 2.858, 18.779], [0.845, 4.117, 20.76], [5.878, 4.405, 24.55], [7.632, 8.504, 24.981], [5.883, 8.188, 23.16], [4.103, 2.877, 19.716], [9.386, 3.648, 19.323], [9.376, 5.664, 22.975], [2.439, 0.296, 20.94], [10.192, 7.951, 11.708], [9.386, 9.656, 24.552], [9.386, 8.186, 23.168], [3.344, 9.685, 17.809], [7.55, 4.35, 20.886], [4.088, 4.308, 21.099], [0.637, 8.501, 24.988], [2.093, 4.868, 15.898], [7.655, 8.178, 19.697], [5.932, 5.541, 17.264], [7.628, 1.82, 23.45], [5.886, 9.653, 24.551], [9.242, 6.424, 19.138], [5.686, 1.66, 19.391], [5.88, 0.411, 22.969], [7.624, 5.696, 24.928], [7.632, 7.071, 23.455], [4.129, 0.444, 24.925], [2.374, 2.932, 23.171], [9.381, 0.411, 22.965], [2.369, 5.66, 22.973], [9.337, 0.67, 15.92], [1.832, 9.153, 19.994], [0.555, 6.708, 21.189], [4.225, 6.843, 21.268], [0.627, 5.693, 24.933], [2.384, 9.653, 24.557], [7.578, 6.855, 21.301], [9.375, 2.938, 23.163], [0.666, 5.002, 18.311], [7.665, 4.275, 11.641], [5.581, 4.037, 15.881], [1.939, 10.379, 16.936], [2.41, 1.74, 19.548], [4.132, 1.619, 21.383], [2.11, 10.064, 15.284], [8.339, 0.368, 13.954], [8.838, 6.627, 13.838], [2.437, 6.67, 19.366], [7.879, 1.459, 18.025], [7.539, 9.157, 13.055], [10.071, 3.297, 16.857], [1.471, 1.79, 11.815], [6.155, 6.694, 19.066], [6.952, 6.7, 16.028], [8.178, 9.217, 17.855], [2.331, 5.696, 17.361], [9.365, 6.034, 16.275], [5.476, 2.567, 14.762], [4.042, 8.259, 19.44], [4.13, 9.647, 21.04], [9.116, 0.208, 17.575], [6.694, 1.374, 15.171], [1.302, 7.192, 17.256], [10.072, 8.19, 13.56], [4.075, 6.326, 17.262], [0.374, 9.574, 17.614], [9.447, 4.775, 17.536]]}, "structure_after_r2SCAN": {"cell_angstrom": [10.5, 10.5, 30.0], "elements": "Si O Si O O O O O O Si O O Si O O O Si O O O Si O O O Si O O O O O Si O Si Si Si Si Si Si O O O O O Si Si O O O Si O O Si O Si Si O O Si O Si O O O O Si O O O O O Si O O O O Hf O O O O Hf O O Hf O Hf Hf O O O O O Hf O Hf O Hf O Hf Hf Hf O Hf O Hf O Hf O Hf O O Hf O O Hf O Hf O O O O O O Hf Hf Hf Hf O O O O Hf O O O O O O O O O Hf O O O O O W O O O Yb O O O O O O O O O W O W Yb O W O O W O O W", "tags": "11010110011110111000000011111010111100011100100100101001100110111001000112222112122212121111211211121212221122211211221112111221122222221111221211111111111111111111111111111", "positions_angstrom": [[8.916, 6.781, 15.338], [8.51, 1.827, 12.613], [9.562, 9.841, 6.299], [1.13, 6.247, 10.204], [8.583, 8.67, 5.691], [2.212, 1.507, 17.212], [10.194, 3.525, 11.498], [3.155, 3.699, 7.854], [9.185, 4.072, 5.594], [2.533, 5.855, 10.921], [2.633, 0.452, 9.715], [10.521, 9.858, 13.499], [7.773, 7.452, 9.392], [2.905, 9.26, 7.586], [3.805, 8.646, 9.927], [5.955, 2.835, 10.056], [2.597, 9.419, 9.159], [1.441, 1.63, 7.29], [7.373, 2.01, 5.774], [2.531, 6.176, 7.304], [7.741, 3.559, 6.225], [5.068, 5.57, 7.584], [2.299, 7.861, 5.363], [6.284, 1.317, 8.045], [2.828, 0.867, 11.284], [1.364, 3.022, 9.586], [9.392, 7.311, 9.273], [5.255, 4.685, 11.554], [9.484, 8.286, 15.336], [8.574, 0.166, 7.316], [6.842, 8.249, 12.089], [7.752, 3.458, 7.881], [3.806, 8.555, 11.558], [7.102, 2.43, 8.989], [5.213, 3.049, 11.476], [8.712, 2.881, 11.439], [7.122, 0.737, 6.789], [2.515, 6.272, 5.686], [0.587, 4.054, 7.309], [4.037, 1.958, 11.406], [5.744, 2.713, 13.053], [3.555, 5.581, 9.699], [2.121, 0.061, 5.386], [1.067, 1.28, 5.721], [6.738, 5.399, 11.313], [4.037, 5.784, 5.209], [10.129, 0.573, 5.386], [1.149, 8.785, 9.566], [3.575, 5.255, 8.138], [0.416, 9.106, 6.81], [5.274, 8.674, 12.186], [7.108, 8.424, 6.39], [8.292, 4.172, 17.764], [5.492, 5.781, 6.023], [1.964, 9.177, 6.26], [7.364, 8.506, 10.557], [3.042, 9.938, 12.059], [1.657, 3.068, 8.026], [7.347, 8.009, 7.949], [1.221, 3.212, 11.176], [7.068, 6.032, 9.834], [6.373, 9.893, 6.23], [3.108, 7.09, 11.83], [2.204, 4.436, 11.674], [0.228, 7.576, 10.124], [0.985, 2.749, 5.012], [1.237, 5.369, 5.138], [8.366, 2.158, 9.992], [6.233, 7.219, 5.757], [6.572, 4.59, 5.697], [0.334, 4.105, 5.709], [6.847, 6.632, 12.35], [3.538, 3.918, 18.72], [3.114, 7.929, 23.175], [1.351, 2.996, 24.99], [4.863, 6.816, 23.462], [6.609, 5.409, 22.976], [1.324, 0.973, 21.423], [1.423, 7.483, 13.935], [8.368, 0.189, 24.927], [8.055, 2.713, 19.41], [4.859, 3.0, 24.988], [1.358, 0.187, 24.933], [4.857, 1.565, 23.463], [10.817, 0.857, 19.068], [1.363, 6.813, 23.468], [10.052, 0.083, 20.896], [8.355, 2.998, 24.986], [8.491, 1.44, 21.113], [6.675, 9.011, 19.381], [8.312, 9.425, 21.164], [6.324, 3.97, 19.152], [10.106, 4.148, 24.563], [4.385, 1.648, 15.439], [6.563, -0.065, 20.819], [3.102, 0.152, 22.978], [10.201, 4.993, 20.832], [10.348, 8.75, 20.056], [6.586, 5.341, 20.841], [3.105, 4.148, 24.563], [3.097, 5.185, 20.936], [6.607, 2.68, 23.168], [1.308, 7.588, 19.264], [4.856, 5.439, 24.929], [1.353, 1.562, 23.461], [4.87, 8.248, 24.99], [1.564, 2.568, 18.867], [1.545, 3.907, 20.758], [6.608, 4.149, 24.557], [8.363, 8.248, 24.988], [6.614, 7.932, 23.166], [4.824, 2.663, 19.778], [10.089, 3.419, 19.316], [10.106, 5.408, 22.982], [3.162, 0.059, 20.949], [10.24, 7.884, 11.639], [10.116, 9.401, 24.559], [10.117, 7.93, 23.175], [4.027, 9.498, 17.802], [8.28, 4.131, 20.906], [4.803, 4.067, 21.179], [1.368, 8.245, 24.995], [3.002, 4.719, 15.893], [8.363, 7.963, 19.734], [6.578, 5.315, 17.361], [8.359, 1.564, 23.457], [6.616, 9.398, 24.558], [10.033, 6.183, 19.163], [6.4, 1.455, 19.445], [6.611, 0.156, 22.976], [8.354, 5.441, 24.935], [8.363, 6.815, 23.462], [4.86, 0.189, 24.932], [3.104, 2.676, 23.178], [10.112, 0.155, 22.972], [3.1, 5.404, 22.98], [9.821, 0.423, 15.907], [2.538, 8.942, 20.0], [1.272, 6.477, 21.24], [4.944, 6.605, 21.272], [1.357, 5.437, 24.94], [3.115, 9.398, 24.564], [8.315, 6.627, 21.333], [10.105, 2.683, 23.17], [1.38, 4.586, 18.166], [7.766, 4.198, 11.627], [6.05, 3.882, 16.01], [2.64, 10.241, 16.918], [3.144, 1.518, 19.575], [4.85, 1.375, 21.412], [2.732, 9.859, 15.263], [8.66, 0.272, 13.922], [9.218, 6.434, 13.803], [3.083, 6.45, 19.425], [8.573, 1.166, 18.152], [7.735, 9.068, 13.131], [10.529, 3.005, 16.699], [1.593, 1.763, 11.836], [6.911, 6.465, 19.136], [7.54, 6.453, 16.117], [8.881, 8.93, 17.897], [3.041, 5.473, 17.43], [9.972, 5.778, 16.221], [5.809, 2.437, 14.879], [4.755, 8.017, 19.402], [4.842, 9.424, 21.006], [9.796, -0.062, 17.57], [7.111, 1.293, 15.198], [1.942, 6.935, 17.326], [10.384, 8.065, 13.49], [4.772, 6.202, 17.471], [1.084, 9.406, 17.596], [10.106, 4.495, 17.472]]}, "run_times": ["melt and quench of 2 cells with the learned potential PET-MAD, 64 runs (173 atoms): 2,274 to 6,916 s each on 4 vCPUs (AMD EPYC, Intel Xeon).", "r²SCAN relaxation in VASP, 128 runs (173 atoms): 1,358 to 14,206 s each on 16 vCPUs (AMD EPYC, Intel Xeon).", "HSE06 single point in VASP, 4 runs (173 atoms): 2,264 to 3,886 s each on 16 vCPUs (AMD EPYC, Intel Xeon)."]}